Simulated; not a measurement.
{"formula": "La2Co", "space_group": "R-3m", "property": "plasma frequency and Fermi velocity", "method": {"name": "r²SCAN", "program": "The DFT code and BoltzTraP2 26.3.1", "known_error": "In our tests on 28 metals, its plasma frequencies missed the measured ones by 13% in the median and were mostly too high, most of all in the magnets Fe and FeSn, at 1.7 and 2.6 times the measured."}, "notes": ["BoltzTraP2 interpolated the bands from 1794 irreducible k-points. The sums over the Fermi surface are at 300 K, without spin–orbit coupling. The plasma frequency is Drude's, unscreened. All electrons are taken to have one mean free path λ, which isn't calculated. Correlations that make electrons heavier are left out.", "The remaining notes are on the crystal's structure and ground state.", "r²SCAN puts the magnetic metals Cr, Fe and Co too low in energy beside many of their compounds, so one that has been made can seem unstable, most of all where that element is among its competing phases."], "structure": {"cell": {"a": 4.109, "c": 18.12}, "sites": [["La", "6c", 0, 0, 0.2543], ["Co", "3a", 0, 0, 0]], "relaxed_in": "r²SCAN", "starting_structure": "a calculated one from the Alexandria database"}, "values": {"plasma_frequency_eV": 4.32, "rms_fermi_velocity_1e5_m_per_s": 4.34, "resistivity_times_mean_free_path_1e-16_ohm_m2": 12.3, "lowest_plasma_frequency_eV": 3.58, "highest_plasma_frequency_eV": 4.65, "resistivity_times_mean_free_path_along_best_axis_1e-16_ohm_m2": 10.7, "resistivity_times_mean_free_path_along_worst_axis_1e-16_ohm_m2": 17.2}, "ground_state": {"method": "r²SCAN", "program": "dft", "energy_above_hull_meV_per_atom": 95, "magnetic_order": "none"}, "notes_on_the_results": {"notes": ["The plasma frequency is 4.65 eV in the ab plane and 3.58 along c, with a root mean square of 4.32. On their own k-mesh, these sums have 1.12 states per eV and atom at the Fermi level.", "The resistivity times λ is 10.7 × 10⁻¹⁶ Ω m² in the ab plane and 17.2 along c, with a harmonic mean of 12.3.", "The remaining notes are on the crystal's structure and ground state.", "Another structure of this formula, one from Alexandria in space group Pnma, lies 65 meV per atom below the crystal."]}, "run_times": {"this_property": ["r²SCAN single point with band energies, 6 runs (3 atoms, 500 k-points): from 14 s (bands at 98 k-points) to 32 s (bands at 320 k-points) on 4 vCPUs (Intel Xeon), summing to 2.2 min.", "r²SCAN single point with band energies (3 atoms, 500 k-points, bands at 1,794 k-points): 6 s on 16 vCPUs (AMD EPYC).", "BoltzTraP2, band interpolation and Boltzmann transport, 4 runs (3 atoms, 4 bands): from 6 s (98 irreducible k-points) to 27 s (1,794 irreducible k-points) on 4 vCPUs (Intel Xeon), summing to 45 s.", "Together these used 14 vCPU-minutes."]}}